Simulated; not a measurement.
{"formula": "Ti2ZnIn", "space_group": "P4/mmm", "property": "magnetic ordering temperature, exchange couplings and magnons", "method": {"name": "r²SCAN linear response, with a classical Monte Carlo", "program": "The DFT code and UppASD 6.0.2"}, "notes": ["The spins are turned slightly, with all the electrons free to relax, and the energy is mapped on E = −Σ J e·e over pairs of unit vectors, so a positive J favours parallel spins.", "The Curie–Weiss temperature is much rougher than an ordering temperature, and can have the wrong sign where couplings compete.", "A coupling's neighbours are the number of such pairs that an atom of its first site has, on average.", "The remaining notes are on the crystal's structure and ground state.", "r²SCAN can give a metal moments that are too large, or that the real one lacks, and can choose the wrong order."], "caution": "Some of these results are doubtful; see the notes after them.", "values": {"neel_temperature_K": 277, "mean_field_temperature_K": 487, "curie_weiss_temperature_K": 274, "model_keeps_the_order": true, "magnon_bandwidth_meV": 514, "fastest_magnon_speed_km_per_s": 34, "slowest_magnon_speed_km_per_s": 15, "mean_spins_with_what_they_induce_μB": {"Ti": 1.18}, "chief_couplings": [{"pair": "Ti–Ti", "distance_Å": 2.85, "neighbours": 4, "spins": "parallel", "J_meV": 36.4}, {"pair": "Ti–Ti", "distance_Å": 4.03, "neighbours": 2, "spins": "parallel", "J_meV": -10.9}, {"pair": "Ti–Ti", "distance_Å": 4.03, "neighbours": 2, "spins": "parallel", "J_meV": -7.8}, {"pair": "Ti–Ti", "distance_Å": 4.27, "neighbours": 2, "spins": "opposed", "J_meV": -11.3}, {"pair": "Ti–Ti", "distance_Å": 5.13, "neighbours": 8, "spins": "opposed", "J_meV": 1.8}, {"pair": "Ti–Ti", "distance_Å": 5.87, "neighbours": 8, "spins": "opposed", "J_meV": -2.5}, {"pair": "Ti–Ti", "distance_Å": 6.38, "neighbours": 8, "spins": "parallel", "J_meV": -0.9}]}, "structure": {"cell": {"a": 4.032, "c": 4.271}, "sites": [["Ti", "2e", 0, 0.5, 0.5], ["Zn", "1a", 0, 0, 0], ["In", "1c", 0.5, 0.5, 0]], "relaxed_in": "r²SCAN", "starting_structure": "a calculated one from the Alexandria database"}, "ground_state": {"method": "r²SCAN", "program": "dft", "energy_above_hull_meV_per_atom": 0, "magnetic_order": "antiferromagnetic"}, "notes_on_the_results": {"notes": ["In this calculation it is a metal.", "All of one atom's couplings add up to: Ti +126 meV. In such a sum each counts as positive where it favours this order. The model fades them out between 12 and 24 Å, and each sum is of the faded ones, though the chief couplings are given whole. In the model, parallel spins lie 27 meV per spin above this order, with the structure held.", "In the model this order is stable against every small turn, so no spiral, canting or other order lies lower.", "Moments this small change their size as they turn, which the model leaves out, so the temperatures may be wrong by a factor of two or more. Couplings that oppose this order cancel 43% of those that favour it. The Monte Carlo's figure is sensitive to errors in that share.", "The magnons are from linear spin-wave theory without anisotropy. The higher magnons would be broadened by the electrons' spin flips. The model holds these small moments at a fixed size, so its magnons may be far off.", "The response is on a k-mesh of 576 points, with a smearing of 0.1 eV.", "A metal's distant couplings converge slowly. In our test on 142 metals of up to 16 atoms, by the force theorem, a k-mesh 1.5 times as fine, with the couplings faded out by 36 Å, changed the mean-field temperature by a median 1%. It changed those stiffnesses and magnon speeds that we would give as values by a median 3%, and one in ten by over 14%, and it reversed the order's stability against small turns in 9 of the metals."]}, "run_times": {"this_property": ["r²SCAN single point (8 atoms, 100 k-points, spin-polarised, light settings): 7 s on 4 vCPUs (AMD EPYC).", "r²SCAN single point with exchange couplings (8 atoms, 576 k-points, spin-polarised): 9.9 min on 8 vCPUs (Intel Xeon).", "UppASD, classical Heisenberg Monte Carlo temperature scan with the model's ground state and spin waves (4 spins and 3,356 couplings per cell, supercells of some thousands of spins): 5.3 min on 4 vCPUs (AMD EPYC).", "Together these used 1.7 vCPU-hours."]}}